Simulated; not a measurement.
{"formula": "Rb2CuSbCl6", "space_group": "Fm-3m", "property": "electric field gradients and quadrupole couplings", "method": {"name": "r²SCAN+rVV10", "program": "dft", "known_error": "In our tests on 74 crystals, 83 quadrupole couplings of various elements lay typically 10% from the measured ones, and within 25% four times in five, though small ones can be far off."}, "notes": ["The gradients are for atoms at rest. Vzz is the tensor's principal value of largest size. A coupling is the size of eQVzz/h, for the isotope's tabulated quadrupole moment Q (Stone, IAEA, INDC(NDS)-0833, 2021).", "Spin–orbit coupling is left out, which can move the gradients at and beside Sb. In our tests it moved some heavy elements' by next to nothing, and Bi's in Bi₂Se₃ by over half.", "The remaining notes are on the crystal's structure and ground state.", "r²SCAN binds monovalent Cu in halides too weakly against divalent Cu and the metal, by 0.3 to 0.5 eV for each Cu atom in our tests against measurement. So it makes the real CuCl, CuBr and CuI unstable, and halides with less Cu too stable.", "r²SCAN+rVV10 puts Cu's and Ag's filled d levels too high, so such a compound's gap is typically 1 to 2 eV too narrow, and can close."], "structure": {"cell": {"a": 10.216}, "sites": [["Rb", "8c", 0.25, 0.25, 0.25], ["Cu", "4a", 0, 0, 0], ["Sb", "4b", 0.5, 0.5, 0.5], ["Cl", "24e", 0.2409, 0, 0]], "relaxed_in": "r²SCAN+rVV10", "starting_structure": "a calculated one from the Open Quantum Materials Database"}, "values": {"sites": {"Rb": {"Vzz_1e21_V_per_m2": 0.0}, "Cu": {"Vzz_1e21_V_per_m2": 0.0}, "Sb": {"Vzz_1e21_V_per_m2": 0.0}, "Cl": {"Vzz_1e21_V_per_m2": 13.5, "asymmetry": 0.0, "Vzz_axis": "along ⟨100⟩ (along its bonds to Cu and Sb)", "isotope": "35Cl", "quadrupole_coupling_size_MHz": 26.7, "highest_NQR_line_MHz": 13.4}}}, "ground_state": {"method": "r²SCAN+rVV10", "program": "dft", "energy_above_hull_meV_per_atom": 19, "magnetic_order": "none"}, "notes_on_the_results": {"notes": ["Among the atoms of Cl, Vzz lies along 3 different directions.", "By Löwdin's projections, Cl's p orbital along the axis of Vzz holds 1.69 electrons, and the two across it 1.94 each on average. These counts move charge from anions to cations, so they compare only between sites with like neighbours, and to about 0.03 electron. In our tests such counts followed large changes of a gradient, but not always those of about 10%."]}, "run_times": {"this_property": ["r²SCAN+rVV10 single point with electric field gradients (10 atoms, 5×5×5 k-mesh): 16 s on 4 vCPUs (Intel Xeon).", "r²SCAN+rVV10 single point (10 atoms, 5×5×5 k-mesh): 15 s on 4 vCPUs (Intel Xeon).", "Together these used 2.1 vCPU-minutes."]}}